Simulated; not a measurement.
{"material": "amorphous SiO₂/largely crystalline HfO₂ with an oxide layer of 50% In and 50% Nb, at 10.9×10¹⁴ cations/cm²", "family": "thinner and thicker dipole layers between amorphous silica and largely crystalline hafnia", "design": {"dopant": "Nb", "codopant": "In", "share": 50, "cations": 12}, "added_cations_1e14_per_cm2": {"In": 5.44, "Nb": 5.44}, "method": "Learned potentials made this structure. NEP89 quenched the two films, and PET-MAD relaxed them, and then, with every mass set to 25 u, melted the middle of the stack at 5000 K, held it at 3200 K for 4.5 ps, cooled it to 1400 K in 9 ps and then to 100 K, and relaxed it. r²SCAN at 500 eV (PAW, Γ point, dipole correction) then relaxed it for up to 12 steps, towards 0.12 eV/Å. Atoms tagged 0 stayed where the potentials put them, and those tagged 2 moved as one body. The undoped stacks' and crystalline oxides' values were calculated beforehand in the DFT code, with the same PAW files. A threshold shift is the vacuum step of a blank, which is the same stack with a layer of HfO₂, less this stack's. The blank's layer has as many cations as this one. What HSE06 adds to the blank is taken from a blank with eight. No cell was tested for whether bonds still join the silica to the hafnia.", "check_against_measurements": "At this dose the method failed its check. With La, Al and Y, mean shifts from the blank were 0.37 V off, where predicting no shift gives 0.29, though the three came out in the measured order. From the stack with no layer, which wasn't the check's zero, they were 0.20 V off. The measured values were interpolated or scaled from other doses, and the other elements and quantities are unchecked at this one. No measured shift was compared for In. No measured shift was compared for Nb.", "limits": "There is no silicon channel, gate metal or fixed charge, and the layer was put at the interface by hand. The potentials have no explicit long-range electrostatics. PET-MAD's energies favour large dipoles more than r²SCAN's do, so it probably exaggerates differences between layers. The slab's free faces can set its gap. The melt's height is fixed by an assumed volume for each oxide, which the added thickness mostly repeats.", "note": "This is one small glass. Its step scatters from glass to glass by 0.6 to 1.2 V, depending on the layer, so only the mean of many is a prediction. A state's shares are as the DFT code divides it among the atoms, and another division would give other shares.", "zero_of_the_shifts": "The blank only adds HfO₂ to HfO₂, which should shift nothing, yet its vacuum step lies 0.41 ± 0.05 V from that of the stack with no layer, for an unknown cause. So the zero of these shifts is unsure by about that much, and those from the blank were mostly more negative than the measured ones. This layer's mean shift is negative from the blank and positive from the stack with no layer, so the calculation doesn't show which way it moves a threshold.", "threshold_shift_of_all_cells_V": {"mean": -0.185, "standard_error": 0.071, "cells": 127, "mean_from_the_stack_with_no_layer": 0.226}, "r2SCAN": {"vacuum_step_hafnia_less_silica_eV": -1.851, "slab_gap_eV": 3.212, "highest_filled_state_shares": {"Si": 0.0, "O": 0.95, "Hf": 0.05, "Nb": 0.0, "In": 0.0}, "lowest_empty_state_shares": {"Si": 0.01, "O": 0.36, "Hf": 0.02, "Nb": 0.5, "In": 0.11}, "threshold_shift_V": -0.731, "largest_force_left_eV_per_angstrom": 0.113, "dopants": {"In": {"effective_coordination_number": 5.16, "oxygen_bond_angstrom": 2.145, "share_of_its_oxygens_on_Si": 0.23, "share_of_its_oxygens_on_Hf": 0.42}, "Nb": {"effective_coordination_number": 4.61, "oxygen_bond_angstrom": 1.925, "share_of_its_oxygens_on_Si": 0.36, "share_of_its_oxygens_on_Hf": 0.21}}, "Si_O_Si_bridges": 41, "oxygens_on_one_Si": 14, "O_O_bonds": 0}, "structure_from_the_learned_potentials": {"cell_angstrom": [10.5, 10.5, 31.0], "elements": "Si O O O O O Si O O O O O Si Si O Si O O O Si O O O Si O Si Si Si O O Si Si O Si Si Si O O O Si Si O Si O O Si O O O O O Si O Si O O O O Si O Si O Si O O O O O O O O O O O O O O O Hf Hf O O O O O Hf Hf Hf Hf O O O O O O O Hf O Hf Hf O Hf O Hf Hf O O O O O Hf O O O O O O Hf O O O Hf O O Hf Hf O Hf O O Hf O Hf Hf O Hf O O O O O O Hf Hf O O Nb Nb Nb O O In In O O O O O O Nb O In O O O In O Nb O O O O In O Nb In O O O O", "tags": "110111110011111110000100100001110110001000001000001010101010001011100111111222121221212111212211212222212221112112122112121111122212212211122211111111111111111111111111111111111111", "positions_angstrom": [[10.072, 2.42, 11.902], [0.435, 3.799, 12.065], [5.498, 1.942, 7.987], [5.424, 8.495, 12.203], [8.423, 2.572, 12.05], [3.656, 7.549, 10.377], [2.465, 6.704, 9.66], [3.339, 0.932, 12.544], [8.62, 5.064, 6.887], [3.021, 6.167, 8.193], [6.066, 3.845, 16.382], [0.014, 9.349, 11.983], [4.879, 8.577, 10.693], [7.362, 1.482, 12.654], [1.174, 6.157, 13.187], [6.658, 5.226, 13.407], [7.254, 5.296, 11.895], [2.45, 4.68, 5.984], [6.457, 4.384, 8.216], [3.416, 8.642, 6.448], [3.221, 0.674, 7.627], [8.18, 5.895, 9.45], [1.993, 8.897, 7.244], [6.089, 3.212, 7.164], [7.214, 8.614, 14.219], [8.752, 9.887, 7.509], [2.376, 6.126, 6.678], [6.188, 8.374, 7.999], [5.011, 3.895, 6.161], [3.916, 1.94, 10.128], [0.756, 5.353, 11.821], [4.412, 0.998, 11.377], [9.232, 0.253, 6.21], [8.314, 6.168, 11.016], [0.942, 7.46, 14.14], [0.744, 7.982, 7.77], [3.233, 3.182, 7.98], [9.786, 8.64, 7.682], [1.143, 7.606, 9.304], [7.53, 5.58, 8.003], [8.826, 3.444, 6.788], [0.48, 1.343, 7.827], [0.002, 1.269, 6.267], [3.533, 9.895, 5.418], [1.931, 5.578, 10.709], [3.462, 3.5, 6.38], [7.404, 2.807, 6.317], [4.726, 8.61, 7.381], [8.807, 0.345, 8.828], [3.287, 2.171, 5.473], [9.493, 0.506, 16.181], [3.953, 1.818, 8.528], [0.081, 1.431, 13.031], [2.821, 0.724, 6.02], [4.135, 2.443, 15.425], [9.991, 2.781, 5.86], [5.887, 1.475, 11.957], [9.069, 2.975, 8.33], [5.71, 8.108, 13.744], [6.768, 6.92, 7.581], [9.789, 1.638, 8.887], [0.836, 6.633, 6.84], [4.915, 3.862, 15.197], [7.237, 9.408, 7.335], [4.427, 10.102, 10.528], [10.338, 1.885, 10.373], [9.861, 5.975, 11.356], [3.229, 7.18, 5.767], [1.272, 0.677, 5.506], [5.731, 6.499, 13.728], [7.895, 5.196, 14.466], [6.073, 8.366, 9.61], [1.009, 5.326, 21.546], [8.967, 5.283, 21.957], [9.006, 1.746, 21.762], [10.098, 5.273, 25.533], [2.041, 5.278, 25.572], [7.61, 3.53, 23.764], [2.617, 1.563, 19.977], [0.893, 0.023, 25.153], [9.546, 3.718, 19.839], [10.136, 3.522, 23.576], [2.043, 8.772, 25.572], [3.804, 10.446, 16.767], [4.843, 5.284, 25.514], [10.343, 10.454, 21.484], [3.474, 8.777, 24.038], [0.229, 3.465, 21.513], [2.526, 5.43, 19.977], [3.704, 8.784, 21.921], [4.845, 1.784, 25.516], [1.016, 8.78, 21.795], [10.135, 7.024, 23.576], [4.884, 7.029, 23.556], [3.869, 10.199, 19.768], [9.79, 1.615, 18.493], [8.726, 5.28, 24.06], [3.826, 7.292, 19.799], [8.726, 1.78, 24.06], [0.894, 7.025, 25.155], [7.612, 7.032, 23.765], [6.134, 0.032, 25.148], [4.843, 8.782, 25.512], [2.407, 8.742, 20.294], [0.895, 3.524, 25.155], [2.355, 0.024, 23.754], [4.883, 3.528, 23.56], [3.909, 5.078, 15.406], [6.848, 3.387, 20.245], [7.411, 4.881, 18.262], [6.136, 3.531, 25.147], [1.984, 8.708, 13.904], [6.598, 0.46, 20.249], [7.283, 5.282, 25.577], [4.383, 2.079, 18.793], [2.358, 3.528, 23.758], [10.099, 8.781, 25.532], [7.687, 8.68, 20.175], [4.386, 5.008, 18.706], [2.045, 1.774, 25.572], [1.159, 10.292, 19.714], [6.136, 7.032, 25.145], [3.702, 5.493, 21.772], [8.942, 7.039, 19.97], [4.947, 7.043, 21.5], [7.976, 5.15, 20.199], [2.012, 3.452, 20.26], [3.475, 1.777, 24.04], [7.286, 1.784, 25.582], [7.608, 0.034, 23.766], [5.736, 3.524, 18.467], [7.283, 8.783, 25.578], [3.474, 5.279, 24.04], [5.05, 10.474, 21.464], [2.355, 7.027, 23.753], [8.726, 8.783, 24.059], [8.953, 8.769, 21.931], [1.064, 1.587, 21.522], [1.848, 1.561, 17.981], [4.882, 0.03, 23.559], [10.103, 1.774, 25.529], [10.134, 0.021, 23.573], [10.365, 7.03, 21.458], [8.182, 1.794, 19.84], [7.989, 0.001, 12.39], [1.529, 4.939, 18.217], [7.96, 1.502, 16.095], [2.575, 1.703, 16.224], [8.926, 8.9, 12.672], [1.463, 3.278, 16.029], [6.811, 6.732, 16.619], [2.155, 5.326, 16.324], [7.54, 8.63, 16.349], [9.064, 10.235, 19.847], [9.702, 5.565, 16.759], [6.724, 0.02, 16.462], [9.152, 8.899, 17.65], [3.767, 1.507, 21.73], [6.424, 6.462, 20.291], [8.033, 5.132, 16.381], [1.9, 0.443, 15.125], [0.083, 3.467, 17.776], [8.781, 3.212, 16.453], [4.554, 8.679, 14.733], [1.522, 7.126, 15.625], [1.566, 0.075, 12.993], [7.078, 1.892, 18.002], [2.998, 8.909, 15.908], [1.326, 9.385, 17.158], [6.239, 8.73, 21.561], [5.693, 3.954, 13.753], [9.877, 7.947, 14.132], [5.305, 6.866, 18.174], [6.368, 8.724, 18.524], [10.394, 10.229, 17.933], [5.421, 0.206, 18.18], [3.662, 7.675, 17.064], [1.291, 7.132, 19.884], [7.386, 1.675, 14.299], [8.103, 7.734, 11.461]]}, "structure_after_r2SCAN": {"cell_angstrom": [10.5, 10.5, 31.0], "elements": "Si O O O O O Si O O O O O Si Si O Si O O O Si O O O Si O Si Si Si O O Si Si O Si Si Si O O O Si Si O Si O O Si O O O O O Si O Si O O O O Si O Si O Si O O O O O O O O O O O O O O O Hf Hf O O O O O Hf Hf Hf Hf O O O O O O O Hf O Hf Hf O Hf O Hf Hf O O O O O Hf O O O O O O Hf O O O Hf O O Hf Hf O Hf O O Hf O Hf Hf O Hf O O O O O O Hf Hf O O Nb Nb Nb O O In In O O O O O O Nb O In O O O In O Nb O O O O In O Nb In O O O O", "tags": "110111110011111110000100100001110110001000001000001010101010001011100111111222121221212111212211212222212221112112122112121111122212212211122211111111111111111111111111111111111111", "positions_angstrom": [[10.082, 2.288, 11.901], [0.475, 3.644, 12.089], [5.498, 1.942, 7.987], [5.437, 8.413, 12.148], [8.431, 2.434, 12.018], [3.634, 7.458, 10.403], [2.442, 6.65, 9.649], [3.342, 0.844, 12.494], [8.62, 5.064, 6.887], [3.021, 6.167, 8.193], [6.294, 3.505, 16.194], [0.09, 9.166, 11.898], [4.851, 8.504, 10.657], [7.391, 1.296, 12.572], [1.255, 5.983, 13.106], [6.729, 5.018, 13.254], [7.259, 5.108, 11.723], [2.45, 4.68, 5.984], [6.457, 4.384, 8.216], [3.416, 8.642, 6.448], [3.221, 0.674, 7.627], [8.272, 5.882, 9.389], [1.993, 8.897, 7.244], [6.089, 3.212, 7.164], [7.329, 8.419, 14.078], [8.752, 9.887, 7.509], [2.376, 6.126, 6.678], [6.188, 8.374, 7.999], [5.011, 3.895, 6.161], [3.942, 1.903, 10.125], [0.785, 5.185, 11.765], [4.417, 0.907, 11.33], [9.232, 0.253, 6.21], [8.35, 6.034, 10.963], [1.025, 7.289, 14.039], [0.744, 7.982, 7.77], [3.233, 3.182, 7.98], [9.786, 8.64, 7.682], [1.138, 7.584, 9.307], [7.53, 5.58, 8.003], [8.826, 3.444, 6.788], [0.48, 1.343, 7.827], [0.002, 1.269, 6.267], [3.533, 9.895, 5.418], [1.909, 5.451, 10.618], [3.462, 3.5, 6.38], [7.404, 2.807, 6.317], [4.726, 8.61, 7.381], [8.807, 0.345, 8.828], [3.287, 2.171, 5.473], [9.493, -0.073, 15.941], [3.953, 1.818, 8.528], [0.055, 1.241, 12.993], [2.821, 0.724, 6.02], [4.276, 2.232, 15.226], [9.991, 2.781, 5.86], [5.919, 1.3, 11.888], [9.069, 2.975, 8.33], [5.821, 7.925, 13.622], [6.768, 6.92, 7.581], [9.789, 1.638, 8.887], [0.836, 6.633, 6.84], [5.059, 3.656, 15.114], [7.237, 9.408, 7.335], [4.358, 10.014, 10.484], [10.37, 1.828, 10.362], [9.873, 5.801, 11.354], [3.229, 7.18, 5.767], [1.272, 0.677, 5.506], [5.855, 6.324, 13.592], [8.022, 4.886, 14.232], [6.068, 8.33, 9.605], [1.369, 4.865, 21.345], [9.342, 4.746, 21.699], [9.27, 1.238, 21.54], [10.445, 4.761, 25.277], [2.388, 4.767, 25.316], [7.956, 3.019, 23.508], [2.88, 1.135, 19.742], [1.24, -0.488, 24.896], [9.883, 3.195, 19.602], [10.482, 3.011, 23.319], [2.389, 8.26, 25.316], [3.866, 10.204, 16.627], [5.189, 4.773, 25.258], [10.592, 9.947, 21.221], [3.82, 8.266, 23.781], [0.563, 3.022, 21.285], [2.86, 4.964, 19.747], [4.016, 8.3, 21.661], [5.191, 1.272, 25.259], [1.34, 8.318, 21.54], [10.482, 6.513, 23.32], [5.23, 6.518, 23.299], [4.089, 9.783, 19.52], [9.889, 1.098, 18.193], [9.073, 4.769, 23.804], [4.156, 6.851, 19.566], [9.072, 1.269, 23.803], [1.24, 6.514, 24.898], [7.958, 6.521, 23.508], [6.48, -0.479, 24.891], [5.189, 8.27, 25.255], [2.692, 8.277, 20.024], [1.241, 3.012, 24.898], [2.702, -0.487, 23.498], [5.229, 3.016, 23.303], [4.11, 4.87, 15.562], [7.133, 2.985, 20.023], [7.81, 4.428, 18.011], [6.482, 3.02, 24.891], [2.062, 8.537, 13.789], [6.725, 0.179, 19.972], [7.629, 4.771, 25.321], [4.615, 1.712, 18.514], [2.704, 3.016, 23.501], [10.445, 8.269, 25.275], [8.001, 8.048, 19.831], [4.683, 4.61, 18.509], [2.391, 1.262, 25.316], [1.334, 9.754, 19.401], [6.482, 6.52, 24.888], [4.07, 5.027, 21.518], [9.347, 6.497, 19.684], [5.291, 6.591, 21.236], [8.331, 4.676, 19.944], [2.384, 3.014, 20.125], [3.821, 1.265, 23.784], [7.632, 1.272, 25.326], [7.954, -0.478, 23.509], [6.015, 3.135, 18.257], [7.629, 8.272, 25.322], [3.82, 4.768, 23.783], [5.318, 9.999, 21.222], [2.701, 6.516, 23.496], [9.072, 8.271, 23.802], [9.274, 8.209, 21.649], [1.31, 1.089, 21.187], [1.976, 1.365, 17.849], [5.228, -0.481, 23.302], [10.449, 1.263, 25.272], [10.48, -0.491, 23.317], [10.716, 6.546, 21.217], [8.383, 1.334, 19.662], [8.052, -0.164, 12.28], [1.751, 4.49, 18.059], [8.108, 1.132, 15.939], [2.789, 1.428, 16.059], [8.994, 8.747, 12.608], [1.631, 2.973, 15.809], [7.058, 6.321, 16.405], [2.131, 5.016, 16.108], [7.712, 8.276, 16.176], [9.223, 9.774, 19.661], [10.027, 5.25, 16.314], [6.819, -0.346, 16.282], [9.226, 8.368, 17.612], [4.03, 1.017, 21.518], [6.846, 6.036, 20.107], [8.343, 4.74, 16.128], [2.015, 0.286, 14.932], [0.364, 2.941, 17.605], [9.062, 2.816, 16.205], [4.689, 8.423, 14.67], [1.709, 6.893, 15.465], [1.587, -0.077, 12.856], [7.324, 1.539, 17.774], [3.085, 8.651, 15.734], [1.366, 9.114, 16.812], [6.563, 8.31, 21.224], [5.708, 3.802, 13.615], [9.964, 7.779, 14.078], [5.401, 6.475, 17.757], [6.542, 8.275, 18.292], [10.455, 9.766, 17.754], [5.59, -0.208, 17.977], [3.711, 7.492, 16.996], [1.618, 6.655, 19.646], [7.396, 1.437, 14.212], [8.126, 7.58, 11.448]]}, "run_times": ["melt and quench of 2 cells with the learned potential PET-MAD, 64 runs (180 atoms): 2,372 to 5,645 s each on 4 vCPUs (AMD EPYC, Intel Xeon).", "r²SCAN relaxation, 128 runs (180 atoms): 135 to 1,018 s each on 16 vCPUs (AMD EPYC, Intel Xeon).", "HSE06 single point, 4 runs (180 atoms): 771 to 895 s each on 16 vCPUs (AMD EPYC)."]}